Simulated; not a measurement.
{"formula": "Y2TiO5", "space_group": "Pnma", "property": "point defect", "of": {"defect": "Al on Ti's site"}, "method": {"name": "HSE06 supercell at one k-point, with the atoms held where r²SCAN left them after a search in PBEsol, and corrected for its size", "program": "VASP 6.6.1, with our DFT code for the band gap and the permittivities, and pydefect 0.10.1 for the correction", "known_error": "Only two deep acceptors' levels were checked, which were 0.06 and 0.13 eV deeper than measured; it binds localised holes less deeply than our study in r²SCAN, by up to 2 eV in the widest gaps."}, "notes": ["Charges from +3 to −1 were calculated, in a supercell of 96 atoms whose images lie 10.3 Å apart. There, at one mean-value k-point, away from Γ, VASP relaxed 13 defect structures with PBEsol, and then, with r²SCAN, the best at each charge that the defect held. A relaxation stops, often at its first step in the second functional, once it is predicted to gain under 4 meV more in the first or 8 meV in the second, and that gain is counted. One that runs out of steps may have up to 50 meV left. The size correction (after Kumagai and Oba) uses a static permittivity of 12.9 to 17.0 by axis.", "This Al has no valence electron left to give once the defect's charge is −1, so at +1 the further holes are on the host's atoms, some of which may have formed a new bond. Only the nearest neighbours are listed, so longer bonds may be left out.", "The remaining notes are on the crystal's structure and ground state.", "In a wide-gap oxide of Ti, V, Nb, Ta, Mo or W, the gap in r²SCAN is typically 0 to 15% below the measured edge of absorption, by our tests."], "caution": "Some of these results are doubtful; see the notes after them.", "structure": {"cell": {"a": 10.34, "b": 3.687, "c": 11.242}, "sites": [["Y", "4c", 0.1158, 0.25, 0.2232], ["Y", "4c", 0.1363, 0.25, 0.5563], ["Ti", "4c", 0.1735, 0.25, 0.8809], ["O", "4c", 0.0063, 0.25, 0.846], ["O", "4c", 0.2248, 0.25, 0.0429], ["O", "4c", 0.256, 0.25, 0.7299], ["O", "4c", 0.2653, 0.25, 0.3836], ["O", "4c", 0.4944, 0.25, 0.1052]], "relaxed_in": "r²SCAN", "starting_structure": "a calculated one from the Materials Project"}, "values": {"host_band_gap_eV": 5.19, "stable_charges": [1, 0, -1], "transition_levels": [{"charges": "+1/0", "above_valence_band_eV": 0.83, "below_conduction_band_eV": 4.36}, {"charges": "0/-1", "above_valence_band_eV": 0.94, "below_conduction_band_eV": 4.25}]}, "ground_state": {"method": "r²SCAN", "program": "our DFT code", "energy_above_hull_meV_per_atom": 0, "magnetic_order": "none"}, "notes_on_the_results": {"notes": ["VASP then ran HSE06 on four of the defect's structures and on the perfect cell, with the atoms held. Those are the states that were stable in r²SCAN or might become so, and the hybrid hasn't tested any other charge. The valence-band top is the perfect cell's highest level, moved by r²SCAN's step from its k-point to the true top, and the gap of 5.2 eV is HSE06's by our DFT code.", "As the Fermi level rises through the gap, the defect's charge goes from +1 to 0, then −1. (+1/0) lies 0.83 eV above the valence-band top and 4.36 eV below the conduction-band bottom. (0/−1) lies 0.94 eV above the valence-band top and 4.25 eV below the conduction-band bottom.", "Counting from the valence-band top, the study from r²SCAN's energies, in the same gap, has (+1/0) unsettled at 0.37 eV; (0/−1) at 1.27 eV. That study's energy at a charge of 0 isn't plain r²SCAN's, whose self-interaction tends to spread a carrier. The trapped hole's energy is taken from its orbital, as calculated in the same structure without that carrier.", "At a charge of −1, it has 5 O at 1.77 to 1.94 Å, where Ti had 5 O at 1.77 to 1.95 Å. At a charge of 0, with one unpaired electron and 62% of the atoms' spin on one O, it has 5 O at 1.74 to 1.90 Å, where Ti had 5 O at 1.77 to 1.95 Å. At a charge of +1, it has 5 O at 1.75 to 2.04 Å, where Ti had 5 O at 1.77 to 1.95 Å, and lies 0.3 Å off the site, and one O atom has moved 2.3 Å off its site.", "At a charge of +1, HSE06 leaves a force of 1.1 eV/Å, net of any in the perfect cell, on an atom, so that state might gain up to some tenths of an eV by relaxing. With self-interaction taken out, the study in r²SCAN traps a hole 1.27 eV from the valence-band top, at a charge of 0. Methods can differ by half an eV or more on such a carrier, even on one structure.", "The charge 0 is stable by only 0.05 eV, which is within this method's error, so it may not be stable at all. In the study in r²SCAN, the last hole at a charge of +1 is bound hardly more deeply, if at all, than one that traps itself in the perfect crystal, which gains 0.65 eV with its self-interaction avoided. So it may belong or pass to the host, and that charge may not be stable. In such a compound of Ti, HSE06's gap may be too wide as well as too narrow, and the levels' depths err with it."]}, "run_times": {"this_property": ["Our DFT code, r²SCAN single point (32 atoms, 24 k-points): 18 s on 4 vCPUs (AMD EPYC).", "Our DFT code, HSE06 single point with band energies (32 atoms, 12 k-points, bands at 3 k-points): 1.8 min on 16 vCPUs (AMD EPYC).", "Our DFT code, r²SCAN single point with band energies (32 atoms, 48 k-points, bands at 4 k-points): 40 s on 4 vCPUs (AMD EPYC).", "Our DFT code, r²SCAN DFPT Γ-point phonons, permittivity and Born charges with their ground state (32 atoms, 24 k-points, further k-points of its own for the field's response): 83 s on 16 vCPUs (AMD EPYC).", "pydefect, finite-size charge corrections, 23 runs: 2 to 4 s each on 4 vCPUs, summing to 64 s.", "Its runs, timed or not, include those on the perfect crystal, and the semilocal search for the defect's structures."]}}